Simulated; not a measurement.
{"formula": "CsH2PO4", "space_group": "P2_1/m", "property": "the elastic constants, and the bulk, shear and Young's moduli", "method": {"name": "small strains, starting from the crystal as relaxed in LDA", "program": "our DFT code", "run_in": "LDA", "as_run": ["Our DFT code strained the relaxed crystal, in LDA."], "by_quantity": ["bulk modulus: LDA, Hill's mean"], "in_general": "The cell is strained slightly along each independent direction, its atoms are relaxed, and the elastic constants are read from the stresses, in the ground state's own method and magnetic order. The moduli are Hill's means for a dense polycrystal at 0 K. They say how a perfect crystal gives at first, and nothing of when it yields or breaks. Our DFT code, VASP or ABINIT gives the forces and stresses, and our own scripts fit the constants to them. Outside our DFT code they also relax the atoms, and they correct VASP's stress for its cutoff.", "caveats": ["In the real crystal, the H of each of the shortest hydrogen bonds lies in one of two places at random. Here it lies midway between them."]}, "notes": ["Our DFT code strained the relaxed crystal, in LDA."], "caution": "Some of these results are doubtful; see the notes after them.", "structure": {"cell": {"a": 4.823, "b": 6.064, "c": 7.887, "beta": 110.99}, "sites": [["Cs", "2e", 0.4615, 0.25, 0.7367], ["H", "2a", 0, 0, 0], ["H", "2e", 0.6649, 0.25, 0.3554], ["P", "2e", 0.0332, 0.25, 0.2396], ["O", "2e", 0.3658, 0.25, 0.3351], ["O", "2e", 0.8971, 0.25, 0.3916], ["O", "4f", 0.0802, 0.5415, 0.8765]], "relaxed_in": "LDA", "starting_structure": "a calculated one from the Materials Project"}, "values": {"bulk_modulus_in_GPa": 32, "shear_modulus_in_GPa": 13, "Young's_modulus_in_GPa": 35}, "notes_on_the_results": {"notes": ["Elastic constants in GPa (atoms relaxed under strains of about 1%, x along a and y in the plane of a and b): C₁₁ = 139, C₁₂ = 16.7, C₁₃ = 15.3, C₂₂ = 40.6, C₂₃ = 17.8, C₃₃ = 44.3, C₄₄ = 10.4, C₅₅ = 6.0, C₆₆ = 9.7, C₁₅ = 5.8, C₂₅ = −0.4, C₃₅ = 4.4, C₄₆ = −1.8.", "A polycrystal, by Hill's mean: bulk modulus 31.8 GPa, shear modulus 13.3 GPa, Young's modulus 35.0 GPa, Poisson's ratio 0.32. The crystal is so anisotropic that the mean is only a rough guide, since Reuss's and Voigt's bounds put the shear modulus between 9.7 and 16.8 GPa."]}, "run_times": {"this_calculation": ["Our DFT code, LDA relaxation in a fixed cell for the elastic constants, 9 runs (16 atoms, 90 k-points): from 7 s (7 steps) to 22 s (6 steps) on 16 vCPUs, summing to 1.9 min."]}}